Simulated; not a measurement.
{"formula": "TbCl2F", "space_group": "C2/c", "property": "Seebeck coefficient against doping and temperature", "of": {"carriers": "holes"}, "method": {"name": "Boltzmann equation at a constant relaxation time, on r²SCAN's bands with spin–orbit coupling", "program": "VASP 6.6.1 and BoltzTraP2 26.3.1", "known_error": "In our only tests with gaps over 1 eV in r²SCAN, on three oxides and TiCoSb, whose gaps reach 2.2 eV, it fell short of all 14 measured coefficients, typically by a third."}, "notes": ["The bands are VASP's, with its own PAW files, since our DFT code can't give spin–orbit coupling with the PAW files that we made to hold 4f in the core. So their gap without the coupling can differ from the ground state's.", "BoltzTraP2 interpolated the bands from 317 k-points that symmetry leaves distinct, and misses further points near the edges by about 1 meV.", "Each mass is that of one parabolic band with as many holes and the same conductivity or Seebeck coefficient.", "The values without an axis are for grains of all orientations side by side. In so low a symmetry the axes are the conductivity's principal ones, which are found anew at each doping and temperature.", "While one sign of carrier conducts, the coefficient depends on how the relaxation time changes with energy, and not on its length. The second set of values has scattering in proportion to the density of states, which in doped crystals missed measurements by more, nearly always falling short, and sometimes had the wrong sign.", "Doping only moves the Fermi level in the static crystal's bands, which is crude at 10²¹ per cm³. Phonon drag and polarons are left out, and whether the crystal can be so doped or so heated isn't calculated.", "The remaining notes are on the crystal's structure and ground state.", "Tb is calculated as trivalent, with its 4f electrons held in the core, so their moment and levels are left out. Its PAW file is pslibrary's, regenerated with an added f projector that was set by agreement with VASP.", "Tb's filled 4f level can really lie above the anions' bands, and narrow the gap greatly.", "The gap in r²SCAN is usually too narrow, unless a real 4f level lies inside it."], "caution": "Some of these results are doubtful; see the notes after them.", "values": {"net_doping_per_cm3": [1e+18, 1e+19, 1e+20, 1e+21], "seebeck_coefficient_microvolt_per_K": {"300 K": [706, 508, 312, 130], "600 K": [781, 582, 385, 191], "900 K": [821, 623, 424, 228]}, "seebeck_coefficient_with_scattering_by_density_of_states_microvolt_per_K": {"300 K": [653, 455, 261, 102], "600 K": [746, 547, 350, 162], "900 K": [789, 591, 393, 199]}, "seebeck_coefficient_by_axis_microvolt_per_K": {"best conducting": {"300 K": [709, 511, 315, 133], "600 K": [782, 584, 386, 191], "900 K": [818, 620, 421, 224]}, "second": {"300 K": [668, 470, 274, 96], "600 K": [771, 573, 376, 197], "900 K": [855, 657, 460, 274]}, "third": {"300 K": [718, 520, 321, 120], "600 K": [774, 576, 377, 181], "900 K": [825, 627, 429, 236]}}, "conductivity_over_relaxation_time_1e18_per_ohm_m_s": {"300 K": [0.013, 0.13, 1.3, 12], "600 K": [0.011, 0.11, 1.1, 10], "900 K": [0.0091, 0.091, 0.9, 8.6]}, "conductivity_over_relaxation_time_by_axis_1e18_per_ohm_m_s": {"best conducting": {"300 K": [0.035, 0.35, 3.5, 31], "600 K": [0.029, 0.29, 2.8, 27], "900 K": [0.024, 0.24, 2.4, 23]}, "second": {"300 K": [0.0034, 0.034, 0.32, 2.2], "600 K": [0.0021, 0.021, 0.21, 1.8], "900 K": [0.0019, 0.019, 0.19, 1.8]}, "third": {"300 K": [0.0021, 0.021, 0.21, 2.0], "600 K": [0.0017, 0.017, 0.16, 1.5], "900 K": [0.0014, 0.014, 0.14, 1.3]}}, "fermi_level_below_the_valence_band_top_eV": {"300 K": [-0.15, -0.09, -0.03, 0.05], "600 K": [-0.36, -0.24, -0.12, 0.02], "900 K": [-0.58, -0.41, -0.23, -0.03]}, "conductivity_mass_in_electron_masses": {"300 K": [2.1, 2.1, 2.1, 2.4], "600 K": [2.6, 2.6, 2.6, 2.8], "900 K": [3.1, 3.1, 3.1, 3.3]}, "seebeck_mass_in_electron_masses": {"300 K": [5.2, 5.2, 5.2, 5.0], "600 K": [4.6, 4.6, 4.6, 4.4], "900 K": [4.2, 4.2, 4.2, 4.1]}, "highest_power_factor_over_relaxation_time_1e10_W_per_m_K2_s": {"300 K": 21, "600 K": 36, "900 K": 45}, "doping_at_that_power_factor_per_cm3": {"300 K": 6e+20, "600 K": 1e+21, "900 K": 1e+21}, "seebeck_coefficient_at_that_power_factor_microvolt_per_K": {"300 K": 164, "600 K": 191, "900 K": 228}, "gap_of_these_bands_eV": 5.4}, "structure": {"cell": {"a": 8.884, "b": 5.808, "c": 6.827, "beta": 109.79}, "sites": [["Tb", "4e", 0, 0.2316, 0.25], ["Cl", "8f", 0.1896, 0.4732, 0.6059], ["F", "4a", 0, 0, 0]], "relaxed_in": "r²SCAN", "starting_structure": "a calculated one from the Materials Project"}, "ground_state": {"method": "r²SCAN", "program": "our DFT code", "energy_above_hull_meV_per_atom": 2, "magnetic_order_without_4f_moments": "none"}, "notes_on_the_results": {"notes": ["The bands have a gap of 5.40 eV, against a gap of 5.43 eV without spin–orbit coupling. The 4f electrons of Tb are held in the core. That leaves out their moments, which would scatter the carriers, and their levels, which may lie in the gap and trap them.", "Within 0.3 eV of their top, the valence bands have maxima at the zone-boundary point k = (1, 0, 0) (one valley), at Γ (one valley, 0.12 eV lower) and at the zone-boundary point k = (1, 0, 0) (one valley, 0.23 eV lower). Here k is in the reciprocal axes of the conventional cell. Valleys with a barrier of under 15 meV between them count as one.", "The highest power factor is sought among the dopings of 10¹⁷ to 10²¹ per cm³ that give the coefficient the carriers' own sign, and leave the Fermi level within 0.5 eV of the gap. At 600 and 900 K it is still rising at one of those limits."]}, "run_times": {"this_property": ["VASP, r²SCAN single point, 2 runs (8 atoms): 41 s (30 k-points, light settings) and 2.0 min (144 k-points) on 4 vCPUs (AMD EPYC).", "VASP, r²SCAN single point with band energies (8 atoms, 72 k-points, bands at 182 k-points): 5.6 min on 4 vCPUs (Intel Xeon).", "VASP, r²SCAN+SOC single point with band energies, 3 runs (8 atoms, 72 k-points): from 6.7 min (bands at 15 k-points) to 27 min (bands at 262 k-points) on 16 vCPUs, summing to 43 min.", "BoltzTraP2, band interpolation and Boltzmann transport (8 atoms, 11 bands, 317 irreducible k-points): 6 s on 4 vCPUs (AMD EPYC).", "BoltzTraP2, band interpolation and search for valleys (8 atoms, 11 bands, 317 irreducible k-points): 3 s on 4 vCPUs (AMD EPYC).", "Together these used 12 vCPU-hours."]}}